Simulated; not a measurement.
{"formula": "Bi2SiO5", "space_group": "C2/c", "property": "phonon spectrum", "method": {"name": "harmonic phonons by finite displacements in r²SCAN", "program": "The DFT code for the forces and phonopy 4.13 for the interpolation, with our own scripts for the force constants and sums", "known_error": "In our tests of r²SCAN on insulators without moments, the highest optical frequency at Γ, without any longitudinal shift, was typically 1.3% from the measured one (91 crystals) and the entropy at 298 K 1.2% (62), with nine in ten within about 6 and 4%, but one soft polar mode was 30% too low."}, "notes": ["The force constants are from frozen waves at 6 distinct wavevectors, on a superlattice that is at least 13 Å across.", "The LO–TO splitting is from Born charges and ε∞ found by perturbation theory with r²SCAN.", "The optical frequencies at Γ are without the shift of the longitudinal modes.", "The sums over the modes are given whether or not the crystal survives to each temperature, and leave out anharmonicity and thermal expansion.", "An instability between the calculated wavevectors could be missed, as could a weak one to a uniform strain.", "The Debye temperature is that of a Debye spectrum with the same mean frequency, and can lie far from the usual one, which rests on the sound waves.", "The dispersion's lines are in the reciprocal axes of the conventional cell, and run from Γ up to the wave that doubles the primitive cell. A point with * is interpolated, which is least sure for the lowest branches, and can make a real mode imaginary. At ζ = 0 the longitudinal modes have their shift for that direction. Only the lowest and the highest modes are listed, and … stands for the rest.", "Wavevectors q are in the reciprocal axes of the conventional cell.", "The vibrations are calculated without spin–orbit coupling, which can shift them with such heavy atoms.", "The remaining notes are on the crystal's structure and ground state.", "With spin–orbit coupling a gap in r²SCAN is usually too narrow, so it needn't be nearer the real one than the gap without."], "caution": "The crystal's structure or ground state is in some doubt; see the notes after the results.", "values": {"has_imaginary_modes": false, "highest_frequency_cm-1": 986, "optical_frequencies_at_gamma_cm-1": [38, 47, 51, 53, 61, 61, 62, 66, 69, 80, 84, 85, 96, 97, 100, 105, 105, 107, 115, 115, 116, 125, 126, 131, 137, 139, 141, 147, 147, 152, 158, 159, 168, 178, 192, 196, 197, 197, 202, 212, 217, 217, 221, 237, 254, 261, 279, 280, 287, 299, 314, 323, 340, 351, 360, 364, 366, 371, 375, 399, 421, 433, 440, 451, 462, 469, 473, 481, 484, 495, 497, 499, 509, 516, 522, 525, 547, 843, 851, 853, 857, 861, 861, 865, 869, 879, 882, 889, 896, 898, 900, 904, 941], "highest_longitudinal_frequency_at_gamma_cm-1": 984, "frequencies_at_zone_boundary_cm-1": {"q = (1, 0, 0)": [27, 28, 38, 42, 42, 47, 48, 53, 60, 62, 68, 70, 71, 75, 78, 89, 90, 95, 100, 101, 109, 111, 113, 124, 127, 132, 134, 135, 139, 141, 143, 155, 156, 161, 173, 177, 184, 184, 190, 194, 199, 206, 208, 218, 222, 232, 249, 252, 266, 272, 293, 300, 323, 331, 332, 334, 342, 347, 352, 362, 378, 388, 394, 396, 451, 453, 456, 457, 471, 481, 484, 485, 498, 501, 510, 512, 525, 536, 537, 537, 844, 850, 851, 853, 863, 864, 866, 866, 877, 879, 882, 898, 901, 919, 923, 986], "q = (1, 0, 1/2)": [29, 29, 42, 42, 46, 46, 47, 47, 68, 68, 80, 80, 83, 83, 87, 87, 94, 94, 101, 101, 106, 106, 124, 124, 132, 132, 135, 135, 140, 140, 146, 146, 153, 153, 159, 159, 173, 173, 188, 188, 195, 195, 222, 222, 231, 231, 241, 241, 271, 271, 295, 295, 322, 322, 334, 334, 355, 355, 366, 366, 375, 375, 395, 395, 451, 451, 465, 465, 468, 468, 488, 488, 497, 497, 507, 507, 530, 530, 543, 543, 849, 849, 853, 853, 864, 864, 868, 868, 879, 879, 892, 892, 904, 904, 953, 953], "q = (0, 0, 1/2)": [33, 33, 37, 37, 40, 40, 49, 49, 66, 66, 71, 71, 79, 79, 81, 81, 88, 88, 102, 102, 108, 108, 118, 118, 132, 132, 138, 138, 147, 147, 153, 153, 162, 162, 167, 167, 185, 185, 193, 193, 199, 199, 217, 217, 243, 243, 253, 253, 284, 284, 285, 285, 328, 328, 344, 344, 350, 350, 364, 364, 370, 370, 416, 416, 438, 438, 458, 458, 475, 475, 487, 487, 495, 495, 507, 507, 518, 518, 539, 539, 851, 851, 852, 852, 863, 863, 868, 868, 883, 883, 891, 891, 903, 903, 952, 952], "q = (1/2, 1/2, 0)": [33, 37, 42, 46, 53, 58, 59, 67, 69, 70, 70, 72, 77, 80, 82, 87, 96, 96, 106, 111, 112, 114, 123, 125, 129, 134, 138, 145, 147, 149, 154, 154, 163, 164, 172, 184, 185, 192, 193, 202, 204, 226, 232, 242, 248, 249, 263, 270, 286, 287, 298, 306, 318, 321, 324, 331, 334, 351, 356, 360, 362, 364, 389, 392, 446, 447, 454, 458, 460, 464, 472, 480, 486, 494, 508, 511, 524, 525, 539, 540, 845, 845, 852, 854, 869, 871, 872, 877, 881, 885, 895, 902, 908, 929, 930, 949], "q = (1/2, 1/2, 1/2)": [34, 40, 47, 48, 52, 54, 60, 62, 62, 65, 70, 71, 76, 81, 83, 94, 96, 102, 105, 108, 114, 119, 122, 123, 129, 133, 138, 139, 143, 150, 158, 160, 165, 167, 167, 175, 180, 187, 195, 202, 214, 221, 224, 243, 244, 258, 265, 266, 289, 293, 299, 303, 316, 319, 328, 328, 345, 348, 356, 359, 365, 369, 383, 397, 439, 443, 456, 456, 464, 466, 472, 484, 486, 499, 505, 514, 514, 530, 537, 539, 845, 848, 849, 853, 869, 871, 872, 879, 882, 887, 890, 904, 910, 925, 927, 948]}, "dispersion_cm-1": {"(ζ, 0, 0)": {"ζ = 0": [0, 0, 0, 38, 50, 51, 53, 61, 61, 62, 66, 69, 84, 84, 85, 96, 97, "…", 896, 898, 904, 941, 984], "ζ = 1/2*": [15, 22, 37, 40, 43, 50, 51, 57, 63, 64, 69, 74, 76, 80, 81, "…", 896, 899, 913, 934, 985], "ζ = 1": [27, 28, 38, 42, 42, 47, 48, 53, 60, 62, 68, 70, 71, 75, 78, "…", 898, 901, 919, 923, 986]}, "(0, ζ, 0)": {"ζ = 0": [0, 0, 0, 38, 47, 53, 61, 61, 61, 62, 69, 75, 80, 84, 85, 96, 97, "…", 898, 900, 904, 941, 969], "ζ = 1/2*": [27, 41, 45, 48, 51, 55, 57, 65, 65, 68, 71, 75, 76, 79, 83, "…", 901, 908, 927, 930, 952], "ζ = 1": [27, 28, 38, 42, 42, 47, 48, 53, 60, 62, 68, 70, 71, 75, 78, "…", 898, 901, 919, 923, 986]}, "(0, 0, ζ)": {"ζ = 0": [0, 0, 0, 38, 51, 53, 55, 61, 61, 62, 66, 69, 81, 84, 85, 96, 97, "…", 896, 898, 904, 941, 961], "ζ = 1/4*": [18, 21, 27, 39, 42, 50, 51, 55, 64, 65, 69, 69, 78, 80, 86, "…", 894, 900, 904, 945, 958], "ζ = 1/2": [33, 33, 37, 37, 40, 40, 49, 49, 66, 66, 71, 71, 79, 79, 81, 81, 88, 88, 102, 102, 108, 108, 118, 118, 132, 132, 138, 138, 147, 147, "…", 868, 868, 883, 883, 891, 891, 903, 903, 952, 952]}}, "density_of_states": {"bin_width_cm-1": 50, "percent_of_modes": [6, 13, 13, 10, 7, 5, 6, 6, 3, 9, 6, 0, 0, 0, 0, 0, 2, 10, 4, 1]}, "mean_frequency_cm-1": 351, "mean_frequency_by_element_cm-1": {"Bi": 100, "Si": 571, "O": 407}, "debye_temperature_of_the_mean_frequency_K": 673, "widest_gap_cm-1": 294, "branch_groups": [{"branches": 80, "range_cm-1": [0, 549], "kinetic_energy_percent": {"O": 61, "Bi": 30}}, {"branches": 16, "range_cm-1": [843, 986], "kinetic_energy_percent": {"O": 69, "Si": 31}}], "zero_point_energy_meV_per_atom": 65.2, "vibrational_free_energy_meV_per_atom": {"50 K": 65, "100 K": 62, "200 K": 48, "298 K": 26, "600 K": -76, "1000 K": -267}, "vibrational_entropy_J_per_K_mol_atoms": {"50 K": 3.3, "100 K": 8.6, "200 K": 17.6, "298 K": 24.6, "600 K": 39.5, "1000 K": 51.5}, "isochoric_heat_capacity_J_per_K_mol_atoms": {"50 K": 5.3, "100 K": 10.2, "200 K": 15.9, "298 K": 19.1, "600 K": 22.9, "1000 K": 24.1}, "isochoric_specific_heat_at_298_K_J_per_g_K": 0.29, "mean_on_site_force_constant_N_per_m": {"Bi": 181, "Si": 685, "O": 219}, "rms_displacement_along_one_axis_at_298_K_Å": {"Bi": 0.099, "Si": 0.088, "O": 0.126}, "rms_displacement_along_one_axis_at_0_K_Å": {"Bi": 0.033, "Si": 0.043, "O": 0.065}, "rms_displacement_by_axis_at_298_K_Å": {"Bi": {"a": 0.099, "b": 0.095, "c": 0.108}, "Si": {"a": 0.088, "b": 0.082, "c": 0.104}, "O": {"a": 0.121, "b": 0.125, "c": 0.139}}}, "structure": {"cell": {"a": 14.447, "b": 6.884, "c": 11.095, "beta": 121.52}, "sites": [["Bi", "8f", 0.0471, 0.2461, 0.4877], ["Bi", "8f", 0.1474, 0.109, 0.8406], ["Si", "8f", 0.1802, 0.4176, 0.3211], ["O", "8f", 0.0208, 0.0788, 0.9004], ["O", "8f", 0.0987, 0.5223, 0.1707], ["O", "8f", 0.1269, 0.2117, 0.3286], ["O", "8f", 0.1932, 0.4461, 0.9505], ["O", "8f", 0.1998, 0.1151, 0.6569]], "relaxed_in": "r²SCAN", "starting_structure": "a calculated one from the Alexandria database"}, "ground_state": {"method": "r²SCAN", "program": "dft", "energy_above_hull_meV_per_atom": 49, "magnetic_order": "none"}, "notes_on_the_results": {"notes": ["The zone's boundary is listed only where a wave doubles the cell. The softest mode there has 51% of its kinetic energy on Bi and 48% on O. O moves furthest.", "The remaining notes are on the crystal's structure and ground state.", "The crystal's relaxation moved far from the starting structure.", "Another structure of this formula, one from the Materials Project in space group Cmc2_1, lies 38 meV per atom below the crystal.", "Without spin–orbit coupling, a wide gap in r²SCAN of an oxide of Bi is typically within about 10% of the measured edge of absorption."]}, "run_times": {"this_property": ["r²SCAN single point (32 atoms, 32 k-points): 17 s on 4 vCPUs (AMD EPYC).", "r²SCAN single point, 217 runs: from 10 s (32 atoms, 32 k-points) to 53 s (64 atoms, 16 k-points) on 16 vCPUs, summing to 1.9 h.", "r²SCAN DFPT permittivity and Born charges with their ground state (32 atoms, 24 k-points, further k-points of its own for the field's response): 17 s on 16 vCPUs (AMD EPYC).", "phonopy, phonon spectrum and thermal properties from given force constants (32 atoms): 38 s on 4 vCPUs (Intel Xeon).", "phonopy, phonon density of states from given force constants (32 atoms): 13 s on 4 vCPUs (Intel Xeon).", "phonopy, phonon dispersion from given force constants (32 atoms): 2 s on 4 vCPUs (Intel Xeon).", "Together these used 30 vCPU-hours."]}}